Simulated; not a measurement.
{"film": "ScSi", "face": "ScSi(010)", "precursor": "Sc(N(CH3)2)3", "co_reactants": ["Si3H8"], "about": "A calculated cycle of thermal atomic layer deposition (ALD), in growth on one face of the film itself, so it says nothing of nucleation on another material. Its values are calculated, and use a measurement only where they say so. The precursor and the process may never have been tried, and volatility wasn't calculated. * marks an adsorbed species, (g) a gas and (s) a solid. Formulas show which atoms are joined, and no multiple bonds.", "caveat": "In rev-vdW-DF2's tests of this slab with Cl, CO and an adatom, a finer k-mesh than the energies' moved an energy of adsorption by up to 0.01 eV (0.6%), a wider cell (where the site was the same) by 0.007 eV (0.3%), and more held layers by 0.02 eV (1.1%), where the percentages are of those energies' mean size. Its low work function can bring the program's warning of density in the vacuum, but 7.5 Å more vacuum moved the energies of HN(CH₃)₂, CH₃ and Br by at most 0.001 eV (0.1% of their binding).", "series": ["Thermal ALD on ScSi(010) with Si3H8, in which the metal's precursor changes", "Thermal ALD on ScSi(010) from Sc(N(CH3)2)3, in which the co-reactant changes", "Thermal ALD from Sc(N(CH3)2)3 and Si3H8, in which the film or its face changes"], "conditions": "Sc(N(CH3)2)3 at 10 Pa for 2 s, then Si3H8 at 100 Pa for 10 s, each followed by 5 s in vacuum. Single Sc(N(CH3)2)3 units are in equilibrium with larger molecules, which are taken to land as such units with no barrier.", "method": {"slab": "The slab was cut from the crystal at rev-vdW-DF2's lattice (a = 3.975, b = 9.870, c = 3.658 Å), and is 7.6 Å thick, with its lowest 50% of atoms held and Sc and Si outermost. In rev-vdW-DF2 it had the lowest surface energy of 26 endings of 9 low-index faces that aren't polar, each in its smallest cell, at chemical potentials midway between those of the film's equilibria with its two neighbouring solids.", "dft": "Plane-wave PAW DFT in our DFT code. Each adsorbed fragment and each step was calculated alone on a slab about 11 to 14 Å wide. Learned potentials proposed poses and paths, and rev-vdW-DF2 gave the structures and the adsorbates' harmonic vibrations. r²SCAN+rVV10, optB88-vdW and RPBE are single points on those. optB88-vdW is close kin to rev-vdW-DF2, so their agreement shows little. RPBE has no dispersion, and can leave a molecule unbound on those structures, which acts as a false barrier to its landing, so its kinetics means little for bulky precursors.", "network": "The steps were listed by rule: the loss of each ligand, the scissions of small fragments, chosen transfers of H and of ligands, and the ways to volatile products. A step outside that list may be faster. A metal complex or silane that any of our cycles doses is taken only in the pose in which it lands, even where a step makes it on the face. Some have a form that is lower by 0.2 to about 2 eV, so such a step can be far too slow. A larger ligand breaks down only by the one or two routes that a rough search with the learned potential PET-MAD found easiest, and takes H in one order. That choice matters: for one Ru precursor, adding other cycles' carbon fragments cut the growth 7 to 600 times, and the precursor's own deposition thousands of times.", "rates": "Harmonic transition-state theory, on the adsorbates' own modes less a saddle's lowest, with those under 50 cm⁻¹ raised to that, and ideal gases with their full entropy. There's no tunnelling, and equivalent paths count once. Diffusion and a molecule's landing in its adsorbed state are assumed to have no barrier. An atom joins or leaves a solid, with no barrier, as a bare adatom. On a flat face a lone one usually lies well above the solid, so the last ligand may leave more easily at a real step or island. A metal atom can also do so with one of the face's O, as at a kink, and in a further run with one halogen. Either can give etching, which may or may not be real. Where DFT's layers of a compound film's own elements, or of Al or Zn, gather into islands, atoms also pass straight between those and the solids, which can speed etching as well as growth, though a step's values are a lone adatom's. Other atoms first have to leave theirs.", "simulation": "Our own mean-field rate equations, with 15 sites a nm² and nothing fitted to measurements, ran from the clean face for up to 100 cycles. Residues can go on building up for thousands, so even a growth that isn't marked as still changing may later fall, or stop. By-products never return, one with a metal, Si or B but no C or H leaves no faster than its vapour pressure in that functional allows (where it isn't also a reactant, and the calculated solids and 100 Pa of O2 can make it up; RPBE's is often many powers of ten above the others', and can give false etching), and the face keeps its structure. In a cycle, residues stay on top and block the face, and a solid that their chemical potentials favour is only noted. The precursor was also run by itself, on the steps that all its cycles on this face share, and once more with its metal's carbides, nitrides, oxides and phosphides free to grow and one atomic layer of the film within reach. Any carbon of its own can also become graphite, with no barrier, in a third such run, and in no other. In those three its own O, and its N except on a nitride, are crowded as its other fragments are. No other solid has a surface of its own, so the model can miss the growth of an oxide that ends a real window. The cycles ended sooner only where they repeated exactly, or were very slow to integrate. Any others are marked as still changing if their deposit varied by over 5% plus 0.005 atoms a nm² in the last 30, unless they swing. A swing's mean can depend on the time steps. The metal and each calculated compound of the film's two elements can grow, with no barrier to nucleation or to mixing, though a bare metal atom reaches a compound only through its pure solid, and one atomic layer of the earlier film can react in each cycle, or in the whole of a reactant's run by itself. Many windows rest on that depth. Si or B that nothing takes up stays adsorbed, so its dose limits itself by assumption. Bare foreign adatoms that are under 1e-20 a site name no solid, unless the face also holds islands of them, or bare carbon chains.", "crowding": "A fragment's binding weakens as in DFT's layers of it, or of one with the same two or more atoms other than H, and steeply beyond the densest, which a small cell can make too sharp for a large ligand. Any other, and NH3, is raised by the layer's spreading pressure times its van der Waals footprint, and if it's volatile by at most its binding. Any attraction in DFT's layers is left out, unless single atoms gather into islands. A gas with a calculated vapour pressure counts as volatile above 1e-4 Pa, a sharp switch that can itself start or stop the growth. Only this cycle's own layers lend their curves, so another cycle on this face may crowd the same fragment differently. A molecule that may lie on top of the layer takes almost no room, so one that evaporates slowly can pile up past a layer. A metal complex's saddle is raised as its reactants are, and any other by the mean of its two sides. There are no hydrogen bonds between unlike species, so NH3 and H2O are hindered too much. In 5678 of our rev-vdW-DF2 calculations of a fragment or a saddle in a layer of another, made after this rule was chosen, the mean rise was 0.52 eV, and 0.80 eV by this rule, whose mean error was 0.50 eV (77% of the rises' mean size). 40% of those layers were of O, CO, Cl or F, and 75% on pure metals. A full layer can jam, since a step's products need their whole size in it, which can give a false lack of growth. Growth can be very sensitive to those sizes: making one residue 7% smaller cut one cycle's a hundredfold, and giving fragments that differ only in H their own sizes, in place of one, moved some onsets by over 200 K, in several functionals alike. The model also assumes that H crowds only H, that bare metal atoms crowd only each other, that a co-reactant's own O, N, halogen, Si, B, Al or Zn species crowd only each other (but for O beside a halide or oxide precursor), and that all the rest crowd each other. In DFT's layers those groups do crowd each other. The assumption stands in for a real layer's defects and for reactions on top of it, so the groups' amounts can add up to more than a real face holds. One further run has a single group. Where a layer was calculated in two cells, and its lone fragment binds more strongly in the wider one than in the narrower, that gain is left out, as is any smaller repulsion."}, "checks_against_measurements": ["This model missed our pass mark against published processes (70% of each outcome right, and temperatures within 50 K, better than guessing their median and 75% in order). So did an earlier version, whose cases guided its changes. It ran at its own doses, on flat faces, and is fitted to no case, but wasn't built blind to any. Growth counted, self-limited or not, at any temperature that the paper tried, unless one foreign solid stayed favoured. The figures are rev-vdW-DF2's. Its new cases are too few for a pass. Of 6 processes that grew the metal, it grew it in 3, but all of those are just old cases with one more dose. In 6 that grew an oxide or a nitride, it grew no metal, but nothing else either. For 7 precursors, its temperatures of decomposition were a mean 219 K from the published ones (42% of the absolute temperature; +162 K with its sign), or 120 K (23%; +40 K) if their carbon can become graphite, against 85 K for guessing their median. Many of the published ones are only upper bounds, and one is disputed. On the old cases, which are no test of the changes, it grew the metal in 19 of the 24 that did (RPBE in 4, and rev-vdW-DF2 in 2 if every adsorbate crowds every other), and wrongly in 3 of the 11 that didn't. It was off by 78 K (16%; +58 K) in 18 lowest reported temperatures of growth, against 47 K for guessing, and by 267 K (50%; +255 K) in 8 of decomposition, or 126 K (24%; +37 K) with graphite, against 86 K. Temperatures outside 50 to 650 °C count as those ends, and without graphite 9 of the 15 precursors didn't decompose below 650 °C. Most of the processes that grew the metal burn the ligands of Ru, Rh or Ir, and none confirms the model's growth from a chloride, or of a silicide or an aluminide.", "The model also missed our pass mark on published processes for Co, Cu, Ni, Pt, W and four nitrides, with no silicide or aluminide among them. They were listed beforehand, but the model was then changed after runs on closely related cycles, and a few weren't calculated. In rev-vdW-DF2 it grew the metal in 13 of 15 that did (7 if every adsorbate crowds every other, and 4 in RPBE), though two of those were only a Cu precursor's own decomposition. The count stayed at 13 until more of nitrogen's steps were added, which made it 14, but that came after these results had been seen, so the gain is no test. It grew the metal in just 2 of 12 more that had been set aside as poorer tests. It grew a conducting nitride in 2 of 10 that did, and only from 450 °C. Of 28 that gave an oxide, another nitride or nothing, it wrongly grew the conductor in 11 (4 with that crowding), and nothing in 14. With O₂ or O₃ as the only co-reactant, all 12 processes of Co, Cu, Ni and W really gave oxides, but it gave the metal in 7. It was off by a mean 122 K (23% of the absolute temperature; +89 K with its sign) in 11 lowest reported temperatures of growth, most of all on the nitrides, against 79 K for guessing their median. In 11 temperatures of decomposition, many only bounds and none on Cu or Ni, it was off by 264 K (51%; +264 K), or 135 K (26%; +84 K) with graphite, against 66 K. Those figures count as 650 °C the 2 that didn't grow below that, and the 7 that didn't decompose (1 with graphite).", "Against the tabulated enthalpies of 26 whole reactions of 12 precursors (halides, carbonyls and RuO₄), for each molecule of precursor, the mean absolute error was 1.57 eV (47% of the mean size) in rev-vdW-DF2, 1.59 (47%) in r²SCAN+rVV10, 1.94 (57%) in optB88-vdW and 1.76 (52%) in RPBE. Every one was too far uphill in every method, so the methods' spread doesn't show this error. VASP repeated three of them in all but RPBE, and was a further 0.05 to 0.36 eV uphill (2% to 13% of the error). In rev-vdW-DF2, 93 differences between them of over 0.3 eV (5.1 on average) were 15% off, and 95% had the right sign. So rev-vdW-DF2 missed our pass mark (0.5 eV and 15%). For 3 that burn two precursors' ligands, the mean absolute error was 5.53 eV (8.9% of the mean size) in rev-vdW-DF2, 4.46 (7.1%) in r²SCAN+rVV10, 5.67 (9.1%) in optB88-vdW and 4.88 (7.8%) in RPBE. So rev-vdW-DF2 missed our pass mark (the same).", "Against 15 barriers of small molecules on Ru, Rh, Ir and NiAl, derived from measurements (three are those of functionals that match molecular beams, one of them RPBE), the mean absolute error was 0.41 eV (46% of the mean size) in rev-vdW-DF2, 0.50 (55%) in r²SCAN+rVV10, 0.35 (39%) in optB88-vdW and 0.16 (18%) in RPBE. On average rev-vdW-DF2 put the 7 from the gas 0.56 eV (77%) too low, the 5 splittings on the surface 0.29 eV (31%) too low and the 3 recombinations 0.28 eV (22%) too high. In rev-vdW-DF2, 29 differences between them of over 0.2 eV (0.87 on average) were 58% off, and 86% had the right sign. So rev-vdW-DF2 missed our pass mark (0.2 eV and 25%, with differences under 50% off and 85% right in sign). RPBE met it. Trends between faces are barely tested. No measured case had a halogen, a precursor or a large ligand, or was on Mo or a silicide.", "Against 9 binding energies of H, O and small molecules on Ru, Rh and Ir, derived from measurements, the mean absolute error was 0.33 eV (29% of the mean size) in rev-vdW-DF2, 0.49 (43%) in r²SCAN+rVV10, 0.33 (29%) in optB88-vdW and 0.29 (25%) in RPBE. In rev-vdW-DF2, all of them were too strong. RPBE's error is mostly that of NH₃ and two alkanes, which it binds too weakly or not at all. In rev-vdW-DF2, 7 differences between them of over 0.2 eV (0.61 on average) were 25% off, and 100% had the right sign. So rev-vdW-DF2 missed our pass mark (0.2 eV and 25%, with differences under 50% off and 85% right in sign). Trends between faces are barely tested. No measured case had a halogen, a precursor or a large ligand, or was on Mo or a compound."], "this_network": {"fragments": 63, "steps": {"with a saddle": 96, "with no saddle on their lowest proposed path": 3, "with an estimated top": 1}, "layers": 16}, "how_steps_are_given": "Each functional's list is the reaction energy and the barrier (electronic, in eV), and log10 of the rate constant per second at 200, 300 and 400 °C. All are for the bare face, and count from reactants that lie apart, so crowding changes them. A rate is the constant times each reactant's coverage, and a landing's is for one site at its dose's pressure. The bonds and the prefactor are rev-vdW-DF2's, and the prefactor goes with the electronic barrier at 300 °C. The lists of fastest steps rank only scissions, chosen transfers and desorption, and not additions or most other reverse steps, which may be faster.", "cycle": {"simulation": "rev-vdW-DF2's at 400 °C", "outcome": "no growth of ScSi, with solid SiC favoured", "route": "A closed route for one unit of film, which doesn't run at any useful rate. It's pieced together from the commonest steps in any of that simulation's cycles, with a preference for taking up a co-reactant and for ordinary by-products.", "net": {"reaction": "Sc(N(CH3)2)3(g) + 1/3 Si3H8(g) → ScSi(s) + 3 CH3NCH2(g) + 17/6 H2(g)", "electronic energy, and free energy at 200, 300 and 400 °C with each gas at 1 bar, in eV": {"rev-vdW-DF2": [2.55, -0.71, -1.29, -1.86], "r²SCAN+rVV10": [2.92, -0.34, -0.91, -1.49], "optB88-vdW": [2.72, -0.55, -1.12, -1.7], "RPBE": [2.35, -0.92, -1.49, -2.06]}, "agreement": "The functionals agree on the sign at 300 °C, where they differ by up to 0.58 eV, or 48% of its mean size.", "by_other_methods": {"about": "Enthalpy at 298 K, partly from measurement. The gases and the solid's free atoms are in each method, in Gaussians, with rev-vdW-DF2's vibrations. The atoms condense by their elements' measured enthalpies of sublimation (CRC Handbook, 2000), and a compound forms from its elements in rev-vdW-DF2. It has no spin–orbit coupling, whose lowering of a heavy atom would put deposition further downhill. No rate or simulation uses it. Against the tabulated enthalpies of 12 reductions of gaseous halides and oxides by H₂, the mean absolute error was 0.46 eV (20% of the mean size) in ωB97M-V, 0.55 (23%) in ωB97M(2) and 0.35 (15%) in CCSD(T). So ωB97M-V missed our pass mark (0.5 eV and 15%). On the 26 reactions by which the slabs' methods were checked, the mean absolute error was 0.72 eV (21% of the mean size) in ωB97M-V, 0.85 (25%) in ωB97M(2) and 0.32 (9.4%) in CCSD(T). On the 3 that burn ligands, the mean absolute error was 1.68 eV (2.7% of the mean size) in ωB97M-V, 1.68 (2.7%) in ωB97M(2) and 0.32 (2.1%) in CCSD(T) (on the 1 that gave a value). No scored case had Rh or Ir.", "enthalpy_at_25_°C_eV": {"CCSD(T)": 2.11, "ωB97M-V": 1.96, "ωB97M(2)": 1.99}}}, "doses": [{"dose": "Sc(N(CH3)2)3", "sum": "Sc(N(CH3)2)3(g) + Si* → ScSi(s) + 3 CH3NCH2(g) + 3/2 H2(g)", "steps": [{"step": "Sc(N(CH3)2)3(g) → Sc(N(CH3)2)3*", "rev-vdW-DF2": [-3.82, 0.0, -2.1, 0.1, 1.5], "r²SCAN+rVV10": [-4.07, 0.0, -3.2, -0.9, 0.7], "optB88-vdW": [-4.04, 0.0, -3.0, -0.7, 0.9], "RPBE": [-1.7, 0.0, 3.2, 3.7, 3.7]}, {"step": "Sc(N(CH3)2)3* → Sc(CH3NCH2)(N(CH3)2)2* + H*", "rev-vdW-DF2": [-0.55, 0.78, 5.7, 6.9, 7.7], "r²SCAN+rVV10": [-0.61, 0.82, 5.4, 6.6, 7.5], "optB88-vdW": [-0.59, 0.79, 5.7, 6.9, 7.7], "RPBE": [-0.46, 0.88, 4.7, 6.1, 7.0], "bonds_at_the_saddle": "C–H 1.60 Å", "log10_prefactor": 13.8}, {"step": "Sc(CH3NCH2)(N(CH3)2)2* → Sc(N(CH3)2)2* + CH3NCH2*", "note": "In DFT further bonds parted beyond its top.", "rev-vdW-DF2": [1.58, 1.84, -4.8, -1.5, 0.8], "r²SCAN+rVV10": [1.68, 1.94, -5.8, -2.3, 0.1], "optB88-vdW": [1.65, 1.86, -5.0, -1.6, 0.7], "RPBE": [1.34, 1.61, -2.3, 0.6, 2.6], "bonds_at_the_saddle": "Sc–C 3.20 Å", "log10_prefactor": 14.7}, {"step": "Sc(N(CH3)2)2* → Sc(CH3NCH2)(N(CH3)2)* + H*", "rev-vdW-DF2": [-0.44, 0.54, 8.7, 9.4, 10.0], "r²SCAN+rVV10": [-0.5, 0.67, 7.3, 8.3, 9.0], "optB88-vdW": [-0.49, 0.55, 8.6, 9.3, 9.9], "RPBE": [-0.41, 0.64, 7.6, 8.6, 9.2], "bonds_at_the_saddle": "C–H 1.59 Å", "log10_prefactor": 14.2}, {"step": "Sc(CH3NCH2)(N(CH3)2)* → Sc(N(CH3)2)* + CH3NCH2*", "rev-vdW-DF2": [1.66, 2.06, -8.5, -4.7, -2.0], "r²SCAN+rVV10": [1.78, 2.24, -10.5, -6.3, -3.4], "optB88-vdW": [1.68, 2.04, -8.3, -4.6, -1.9], "RPBE": [1.43, 2.05, -8.5, -4.7, -2.0], "bonds_at_the_saddle": "Sc–N 3.92 Å", "log10_prefactor": 13.4}, {"step": "Sc(N(CH3)2)* → Sc(CH3NCH2)* + H*", "rev-vdW-DF2": [-0.46, 0.61, 7.7, 8.6, 9.2], "r²SCAN+rVV10": [-0.51, 0.68, 7.0, 8.0, 8.7], "optB88-vdW": [-0.48, 0.64, 7.4, 8.4, 9.0], "RPBE": [-0.33, 0.71, 6.7, 7.7, 8.5], "bonds_at_the_saddle": "C–H 1.63 Å", "log10_prefactor": 14.0}, {"step": "Sc(CH3NCH2)* → Sc* + CH3NCH2*", "rev-vdW-DF2": [1.58, 1.85, -5.8, -2.4, 0.0], "r²SCAN+rVV10": [1.81, 2.03, -7.6, -3.9, -1.3], "optB88-vdW": [1.57, 1.82, -5.4, -2.1, 0.2], "RPBE": [1.43, 1.75, -4.6, -1.4, 0.8], "bonds_at_the_saddle": "Sc–C 3.11 Å", "log10_prefactor": 13.9}, {"step": "CH3NCH2* → CH3NCH2(g)", "times": "3", "rev-vdW-DF2": [1.74, 1.74, -1.5, 1.6, 3.9], "r²SCAN+rVV10": [1.85, 1.85, -2.7, 0.7, 3.0], "optB88-vdW": [1.81, 1.81, -2.3, 1.0, 3.3], "RPBE": [1.07, 1.07, 5.5, 7.5, 8.8], "log10_prefactor": 16.9}, {"step": "2 H* → H2*", "times": "3/2", "rev-vdW-DF2": [0.55, 1.13, 2.1, 4.2, 5.7], "r²SCAN+rVV10": [0.62, 1.21, 1.3, 3.5, 5.1], "optB88-vdW": [0.6, 1.19, 1.5, 3.7, 5.2], "RPBE": [0.55, 1.19, 1.5, 3.7, 5.2], "bonds_at_the_saddle": "H–H 1.36 Å", "log10_prefactor": 14.1}, {"step": "H2* → H2(g)", "times": "3/2", "rev-vdW-DF2": [0.22, 0.22, 11.9, 12.1, 12.3], "r²SCAN+rVV10": [0.24, 0.24, 11.7, 11.9, 12.1], "optB88-vdW": [0.22, 0.22, 11.8, 12.1, 12.2], "RPBE": [0.05, 0.05, 13.0, 13.1, 13.1], "log10_prefactor": 14.0}, {"step": "Sc* → Sc(s)", "reaction_energy_eV": {"rev-vdW-DF2": -1.38, "r²SCAN+rVV10": -1.45, "optB88-vdW": -1.35, "RPBE": -1.39}}, {"step": "Sc(s) + Si* → ScSi(s)", "reaction_energy_eV": {"rev-vdW-DF2": -1.31, "r²SCAN+rVV10": -1.31, "optB88-vdW": -1.24, "RPBE": -1.1}}]}, {"dose": "Si3H8", "sum": "1/3 Si3H8(g) → 4/3 H2(g) + Si*", "steps": [{"step": "Si3H8(g) → Si3H8*", "times": "1/3", "rev-vdW-DF2": [-2.28, 0.0, 4.9, 4.9, 4.8], "r²SCAN+rVV10": [-2.36, 0.0, 4.9, 4.9, 4.8], "optB88-vdW": [-2.22, 0.0, 4.9, 4.9, 4.8], "RPBE": [-0.95, 0.0, 4.9, 4.9, 4.8]}, {"step": "Si3H8* → SiH3SiH2* + SiH3*, with no saddle by assumption", "times": "1/3", "note": "Many starts of Si3H8* fell apart as they relaxed on the learned potential PET-MAD, so the simulation lets it split and rejoin with no saddle, beside any path that has one. DFT didn't test that.", "reaction_energy_eV": {"rev-vdW-DF2": -0.55, "r²SCAN+rVV10": -0.57, "optB88-vdW": -0.7, "RPBE": -0.82}}, {"step": "SiH3SiH2* → SiH2* + SiH3*", "times": "1/3", "rev-vdW-DF2": [-0.04, 0.67, 6.1, 7.1, 7.9], "r²SCAN+rVV10": [-0.05, 0.7, 5.7, 6.9, 7.7], "optB88-vdW": [0.02, 0.8, 4.6, 6.0, 6.9], "RPBE": [-0.07, 0.84, 4.2, 5.6, 6.6], "bonds_at_the_saddle": "Si–Si 2.65 Å", "log10_prefactor": 13.0}, {"step": "SiH3* → SiH2* + H*", "times": "2/3", "rev-vdW-DF2": [-0.17, 0.23, 10.7, 10.9, 11.1], "r²SCAN+rVV10": [-0.18, 0.24, 10.5, 10.8, 11.0], "optB88-vdW": [-0.1, 0.31, 9.8, 10.2, 10.5], "RPBE": [-0.03, 0.41, 8.7, 9.3, 9.7], "bonds_at_the_saddle": "Si–H 1.97 Å", "log10_prefactor": 12.9}, {"step": "SiH2* → SiH* + H*", "rev-vdW-DF2": [-0.46, 0.2, 11.2, 11.6, 11.8], "r²SCAN+rVV10": [-0.52, 0.22, 11.0, 11.4, 11.7], "optB88-vdW": [-0.5, 0.22, 11.1, 11.5, 11.7], "RPBE": [-0.5, 0.22, 11.0, 11.4, 11.7], "bonds_at_the_saddle": "Si–H 2.05 Å", "log10_prefactor": 13.3}, {"step": "SiH* → Si* + H*", "rev-vdW-DF2": [-0.17, 0.4, 9.0, 9.7, 10.2], "r²SCAN+rVV10": [-0.24, 0.42, 8.8, 9.5, 10.1], "optB88-vdW": [-0.21, 0.41, 8.9, 9.6, 10.1], "RPBE": [-0.25, 0.41, 8.9, 9.6, 10.2], "bonds_at_the_saddle": "Si–H 2.40 Å", "log10_prefactor": 13.2}, {"step": "2 H* → H2*", "times": "4/3", "values": "as above"}, {"step": "H2* → H2(g)", "times": "4/3", "values": "as above"}]}]}, "competing_reactions": {"fastest_steps_of_each_reactant_and_ligand": {"Sc(N(CH3)2)3*": [{"step": "Sc(N(CH3)2)3* → Sc(CH3NCH2)(N(CH3)2)2* + H*", "values": "as above"}, {"step": "Sc(N(CH3)2)3* → Sc(N(CH3)2)2* + N(CH3)2*", "rev-vdW-DF2": [0.78, 0.94, 3.4, 5.1, 6.3], "r²SCAN+rVV10": [0.79, 1.04, 2.3, 4.2, 5.5], "optB88-vdW": [0.81, 0.96, 3.1, 4.9, 6.1], "RPBE": [0.58, 0.82, 4.6, 6.1, 7.1], "bonds_at_the_saddle": "Sc–N 4.00 Å", "log10_prefactor": 13.3}, {"step": "Sc(N(CH3)2)3* + H* → Sc(N(CH3)2)2* + HN(CH3)2*", "note": "Its top is the highest of several saddles.", "rev-vdW-DF2": [1.15, 1.74, -7.6, -4.0, -1.6], "r²SCAN+rVV10": [1.17, 1.77, -7.9, -4.3, -1.8], "optB88-vdW": [1.28, 1.85, -8.7, -4.9, -2.3], "RPBE": [0.9, 1.61, -6.1, -2.8, -0.5], "bonds_at_the_saddle": "Sc–N 3.33 Å, N–H 1.05 Å", "log10_prefactor": 11.3}, {"step": "Sc(N(CH3)2)3* → Sc(N(CH3)2)3(g)", "rev-vdW-DF2": [3.82, 3.82, -20.5, -13.5, -8.7], "r²SCAN+rVV10": [4.07, 4.07, -23.2, -15.7, -10.5], "optB88-vdW": [4.04, 4.04, -22.8, -15.4, -10.3], "RPBE": [1.7, 1.7, 2.1, 5.1, 7.2], "log10_prefactor": 20.1}], "Si3H8*": [{"step": "Si3H8* → SiH3SiH2* + SiH3*, with no saddle by assumption", "values": "as above"}, {"step": "Si3H8* → SiH3SiH2SiH2* + H*", "rev-vdW-DF2": [-0.3, 0.09, 12.8, 12.9, 13.0], "r²SCAN+rVV10": [-0.28, 0.13, 12.3, 12.5, 12.7], "optB88-vdW": [-0.34, 0.09, 12.8, 12.9, 13.0], "RPBE": [-0.34, 0.09, 12.8, 12.9, 13.0], "bonds_at_the_saddle": "Si–H 2.19 Å", "log10_prefactor": 13.7}, {"step": "Si3H8* → SiH3SiH2* + SiH3*", "rev-vdW-DF2": [-0.55, 0.1, 12.3, 12.6, 12.7], "r²SCAN+rVV10": [-0.57, 0.16, 11.7, 12.1, 12.3], "optB88-vdW": [-0.7, 0.05, 12.8, 13.0, 13.1], "RPBE": [-0.82, 0.07, 12.6, 12.8, 12.9], "bonds_at_the_saddle": "Si–Si 3.32 Å", "log10_prefactor": 13.5}, {"step": "Si3H8* → Si3H8(g)", "rev-vdW-DF2": [2.28, 2.28, -4.9, -0.6, 2.4], "r²SCAN+rVV10": [2.36, 2.36, -5.8, -1.3, 1.8], "optB88-vdW": [2.22, 2.22, -4.3, -0.1, 2.8], "RPBE": [0.95, 0.95, 9.3, 11.1, 12.4], "log10_prefactor": 19.4}], "N(CH3)2*": [{"step": "N(CH3)2* → CH3NCH2* + H*", "rev-vdW-DF2": [0.26, 0.97, 4.3, 5.8, 6.9], "r²SCAN+rVV10": [0.28, 1.07, 3.2, 4.9, 6.1], "optB88-vdW": [0.25, 1.0, 4.0, 5.5, 6.6], "RPBE": [0.3, 1.15, 2.3, 4.2, 5.5], "bonds_at_the_saddle": "C–H 1.92 Å", "log10_prefactor": 14.3}]}, "the_precursor_alone": {"about": "One dose and purge of the precursor on the clean face at 400 °C, in rev-vdW-DF2's simulation.", "gases_given_off_less_taken_up_per_nm2": {"H2(g)": 2.9, "CH3NCH2(g)": 1.9, "[Sc(N(CH3)2)3]2(g)": -0.75, "Sc(N(CH3)2)3(g)": -0.55, "HCN(g)": 0.22}, "left_on_each_nm2": {"Sc(CH3NCH2)(N(CH3)2)*": 1.9, "C*": 0.26, "CN*": 0.095, "C2*": 0.062}, "one_of_its_routes": "[Sc(N(CH3)2)3]2(g) → 2 Sc(CH3NCH2)(N(CH3)2)* + 2 CH3NCH2(g) + 2 H2(g)", "steps": [{"step": "[Sc(N(CH3)2)3]2(g) → 2 Sc(N(CH3)2)3*", "rev-vdW-DF2": [-5.22, 0.0, 3.6, 3.6, 3.6], "r²SCAN+rVV10": [-5.5, 0.0, 3.6, 3.6, 3.6], "optB88-vdW": [-5.48, 0.0, 3.6, 3.6, 3.6], "RPBE": [-1.98, 0.0, 3.5, 2.1, 0.3]}, {"step": "Sc(N(CH3)2)3* → Sc(CH3NCH2)(N(CH3)2)2* + H*", "times": "2", "values": "as above"}, {"step": "Sc(CH3NCH2)(N(CH3)2)2* → Sc(N(CH3)2)2* + CH3NCH2*", "times": "2", "values": "as above"}, {"step": "Sc(N(CH3)2)2* → Sc(CH3NCH2)(N(CH3)2)* + H*", "times": "2", "values": "as above"}, {"step": "CH3NCH2* → CH3NCH2(g)", "times": "2", "values": "as above"}, {"step": "2 H* → H2*", "times": "2", "values": "as above"}, {"step": "H2* → H2(g)", "times": "2", "values": "as above"}]}, "by_thermodynamics": {"about": "Each reactant's most favourable overall reaction by itself or with the film, whatever its rate, among the calculated solids and this network's gases, by rev-vdW-DF2's free energy at 300 °C.", "Sc(N(CH3)2)3": {"reaction": "12 ScSi(s) + [Sc(N(CH3)2)3]2(g) → 8 ScH2(s) + 6 ScN(s) + 12 SiC(s) + 10 H2(g)", "electronic energy, and free energy at 200, 300 and 400 °C with each gas at 1 bar, in eV": {"rev-vdW-DF2": [-18.62, -25.18, -25.76, -26.37], "r²SCAN+rVV10": [-20.47, -27.03, -27.61, -28.22], "optB88-vdW": [-20.53, -27.1, -27.67, -28.29], "RPBE": [-9.55, -16.12, -16.69, -17.31]}, "agreement": "The functionals agree on the sign at 300 °C, where they differ by up to 10.98 eV, or 45% of its mean size."}, "Si3H8": {"reaction": "Si3H8(g) → 3 Si(s) + 4 H2(g)", "electronic energy, and free energy at 200, 300 and 400 °C with each gas at 1 bar, in eV": {"rev-vdW-DF2": [-0.87, -2.29, -2.55, -2.82], "r²SCAN+rVV10": [-0.72, -2.15, -2.41, -2.68], "optB88-vdW": [-0.78, -2.2, -2.47, -2.74], "RPBE": [-0.21, -1.63, -1.89, -2.16]}, "agreement": "The functionals agree on the sign at 300 °C, where they differ by up to 0.66 eV, or 28% of its mean size."}}, "decomposition_in_the_gas": {"method": "Single points in Gaussian bases in our DFT code, on PBE0-D3(BJ) structures, for the single steps that a search with the learned potential OrbMol-v2 found likeliest. Saddles have transition-state theory's rates, and bonds that break without one a ceiling, from rejoining at every collision. The rates are for 10 Pa of the vapour in 100 Pa of N2, and are forward ones alone, so less is lost where the products rejoin. Surfaces, chains and routes of several steps aren't counted, and can be far faster. Against 5 measured rates of silanes' and aluminium alkyls' eliminations at high pressure, the rates were off by a mean factor of 18.1 in ωB97M-V, 19.8 in PBE0-D3(BJ) and 86.0 in r²SCAN-D4. As free-energy barriers, in ωB97M-V, 8 differences between them of over 0.2 eV (0.68 on average) were 29% off, and 100% had the right sign. So ωB97M-V missed our pass mark (tenfold, with differences under 50% off and 85% right in sign). No transition metal's rate was checked, nor the slowing at low pressure. These rates aren't in the simulation.", "Sc(N(CH3)2)3": {"fastest_at_400_°C": "Sc(N(CH3)2)3 → ScH(N(CH3)2)2 + CH3NCH2", "doubts": ["These are the rates of the route through single Sc(N(CH3)2)3 alone, and neither the vapour's rate nor a ceiling on it: at 300 °C it's mostly oligomers, which may decompose far faster by themselves."], "log10 of the calculated channels' forward rate per second at 200, 300 and 400 °C": {"ωB97M-V": [-8.9, -2.8, 1.4], "PBE0-D3(BJ)": [-10.2, -3.9, 0.6], "r²SCAN-D4": [-9.3, -3.1, 1.2], "ωB97M(2)": [-10.0, -3.7, 0.7], "CCSD(T)": [-9.9, -3.6, 0.8]}, "notes_on_the_results": {"doubts": ["The splitting of Sc2(N(CH3)2)6 isn't counted as decomposition. In ωB97M-V, under 0.1% of the formula units in 10 Pa are single Sc(N(CH3)2)3 at 100 °C, and under 0.1% at 400 °C. The total lacks their reactions with each other, and the oligomers' own channels."]}}, "Si3H8": {"fastest_at_400_°C": "Si3H8 → SiH3SiH + SiH4", "log10 of a ceiling on the calculated channels' forward rate per second at 200, 300 and 400 °C": {"ωB97M-V": [-6.4, -2.3, 0.6], "PBE0-D3(BJ)": [-8.8, -4.2, -1.2], "r²SCAN-D4": [-8.9, -4.2, -1.1], "ωB97M(2)": [-6.9, -2.7, 0.2], "CCSD(T)": [-7.0, -2.7, 0.2]}}}}, "simulated_growth": {"about": "Simulated every 25 °C. Growth is the metal's atoms a nm² in the last cycle, and counts from 0.15. It's unlimited, as in chemical vapour deposition, if it's over 30 or if a dose of the precursor by itself still deposits over a quarter as much after 200 to 1,900 s of it, on the shared steps, which lack any traps or routes that this cycle's add. That deposit may then still be changing, by tenfold or more. What one reactant deposits otherwise is named at about that share, and etching is a net loss of the metal. Such rates assume an endless supply of gas. Self-limited growth needn't be saturated, since the cycle may clear the residues that stop a reactant by itself. A window is where growth is self-limited, the metal's share of the deposit is within 9 at.% of the film's, the precursor doesn't go on depositing with its residues, and no foreign solid is named. One is named only if it's favoured at the end of every dose (in unlimited growth, of the precursor's), among the elements and the incomplete set of compounds, nearly all binary, that were calculated. The face also has to hold over one atom a nm² of each of its foreign elements, even if only in whole ligands, so a solid may be favoured within a window too. Of several, the one that gains most for each of its atoms is named, though another may be more stable. All four functionals put every checked deposition from a halide, a carbonyl or RuO4 too far uphill, by about half of its enthalpy's mean size, so a lack of growth, or etching, may be false even where they agree.", "doubt": "Any metal from the precursor by itself grows at this compound face's rates, though it would soon cover the face, so such growth may be false. The precursor's carbon has no sink in the model's main runs, so any that stays shuts the face, and limits the growth by assumption. A lack of deposition by the precursor alone, or a window's upper end, is therefore no sign that it's stable. In the other limit, if its carbon can also become graphite with no barrier, which may be too easy, the precursor alone first goes on depositing at 425 °C in rev-vdW-DF2. Only bare C atoms and chains become graphite, so any other fragments can jam the face, and delay that by over 100 K.", "rev-vdW-DF2": {"outcomes": {"50 to 150 °C": "no growth of ScSi, with solid SiC favoured", "175 to 375 °C": "no growth of ScSi, with solid C favoured", "400 °C": "no growth of ScSi, with solid SiC favoured", "425 to 450 °C": "no growth of ScSi, with solid SiC favoured; the precursor by itself deposits more if its residues can form Sc2C3", "475 to 500 °C": "unlimited growth, with solid C favoured; the precursor by itself deposits more if its residues can form Sc2C3", "525 °C": "unlimited growth, with solid C favoured; the precursor by itself deposits more if its residues can form ScN", "550 °C": "unlimited growth, with solid C favoured; the precursor by itself deposits more if its residues can form Sc4C3", "575 to 650 °C": "unlimited growth, with solid ScN favoured; the precursor by itself deposits more if its residues can form Sc2C"}, "°C": [100, 150, 200, 250, 300, 350, 400], "Sc in a cycle": [0, 0, 0, 0, 0, 0.017, 0.036], "Si in a cycle": [0, 0, 0, 0, 0, 0.017, 0.036], "Sc from the precursor alone, with no sink for its carbon": [0, 0, 0, 0, 0, 0.0077, 0.043], "the same if its residues can form solids": [0, 0, 0, 0, 0, 0.0078, 0.1], "Sc from the precursor alone, if its residues can form solids, and its carbon graphite, with no barrier": [0, 0, 0, 0, 0, 0.0078, 0.13], "still_changing_in_the_last_cycle": "375 to 450 °C", "earlier_cycles_that_did_grow_where_the_last_doesn't,_if_ten_or_more": {"400 °C": 18}, "C left in broken ligands by its first dose": [3.0, 3.0, 3.0, 3.0, 3.4, 4.5, 4.3], "at_400_°C_where_the_cycles_give_no_growth": {"left_on_each_nm2": {"Si*": 16, "C2*": 5.8, "N*": 2.3, "Sc(CH3NCH2)(N(CH3)2)*": 0.16}, "most_limiting_step": "None was confirmed. Making Sc(CH3NCH2)(N(CH3)2)* → Sc(N(CH3)2)* + CH3NCH2* ten times faster both ways raises the growth a few cycles later from 0.034 to 0.077, the most of 34 tried that pile up no residue, but that gain fades. Over the last 20 of 200 more cycles the mean growth is 0.02 with that haste, and 0.018 without. No other step was followed so long."}}, "r²SCAN+rVV10": {"outcomes": {"50 °C": "no growth of ScSi", "75 to 275 °C": "no growth of ScSi, with solid SiC favoured", "300 to 325 °C": "no growth of ScSi, with solid C favoured", "350 to 475 °C": "no growth of ScSi, with solid SiC favoured", "500 to 550 °C": "no growth of ScSi, with solid SiC favoured; the precursor by itself deposits more if its residues can form Sc2C3", "575 °C": "unlimited growth, with solid SiC favoured; the precursor by itself deposits more if its residues can form Sc2C3", "600 °C": "unlimited growth, with solid C favoured; the precursor by itself deposits more if its residues can form ScN", "625 °C": "unlimited growth, with solid C favoured; the precursor by itself deposits more if its residues can form Sc4C3", "650 °C": "unlimited growth, with solid ScN favoured; the precursor by itself deposits more if its residues can form Sc2C"}, "°C": [100, 150, 200, 250, 300, 350, 400], "Sc in a cycle": [0, 0, 0, 0, 0, 0, 0.014], "Si in a cycle": [0, 0, 0, 0, 0, 0, 0.014], "Sc from the precursor alone, with no sink for its carbon": [0, 0, 0, 0, 0, 0, 0.0054], "Sc from the precursor alone, if its residues can form solids, and its carbon graphite, with no barrier": [0, 0, 0, 0, 0, 0, 0.0055], "still_changing_in_the_last_cycle": "425 and 500 to 550 °C", "C left in broken ligands by its first dose": [3.0, 3.0, 3.0, 3.0, 3.1, 3.8, 4.3], "at_400_°C_where_the_cycles_give_no_growth": {"left_on_each_nm2": {"Si*": 15, "Sc(CH3NCH2)(N(CH3)2)*": 1.6, "C2*": 1.1, "N*": 0.73}}}, "optB88-vdW": {"outcomes": {"50 to 200 °C": "no growth of ScSi, with solid SiC favoured", "225 to 375 °C": "no growth of ScSi, with solid C favoured", "400 to 450 °C": "unlimited growth, with solid C favoured", "475 to 500 °C": "unlimited growth, with solid C favoured; the precursor by itself deposits more if its residues can form Sc2C3", "525 °C": "unlimited growth, with solid C favoured; the precursor by itself deposits more if its residues can form ScN", "550 °C": "unlimited growth, with solid C favoured; the precursor by itself deposits more if its residues can form Sc4C3", "575 to 650 °C": "unlimited growth, with solid ScN favoured; the precursor by itself deposits more if its residues can form Sc4C3"}, "°C": [100, 150, 200, 250, 300, 350, 400], "Sc in a cycle": [0, 0, 0, 0, 0, 0.027, 0.22], "Si in a cycle": [0, 0, 0, 0, 0, 0.027, 0.22], "Sc from the precursor alone, with no sink for its carbon": [0, 0, 0, 0, 0, 0.011, 0.11], "Sc from the precursor alone, if its residues can form solids, and its carbon graphite, with no barrier": [0, 0, 0, 0, 0, 0.011, 0.18], "C left in broken ligands by its first dose": [3.0, 3.0, 3.0, 3.0, 3.2, 4.5, 4.5], "at_375_°C_where_the_cycles_give_no_growth": {"left_on_each_nm2": {"Si*": 15, "C2*": 2.0, "N*": 1.4, "Sc(CH3NCH2)(N(CH3)2)*": 1.2}, "most_limiting_step": "Sc(CH3NCH2)(N(CH3)2)* → Sc(N(CH3)2)* + CH3NCH2*, in the dose and purge of Si3H8. Its barrier on the bare face is 2.04 eV. Made ten times faster both ways, it raises the growth a few cycles later from 0.089 to 0.34, the most of 30 tried that pile up no residue. Over the last 20 of 200 more cycles the mean growth is 0.24 with that haste, and 0.08 without."}}, "RPBE": {"outcomes": {"50 to 75 °C": "no growth of ScSi", "100 to 150 °C": "no growth of ScSi, with solid SiC favoured", "175 to 375 °C": "no growth of ScSi, with solid C favoured", "400 to 525 °C": "unlimited growth, with solid C favoured", "550 to 575 °C": "unlimited growth, with solid ScN favoured", "600 to 625 °C": "unlimited growth, with solid ScN favoured; the precursor by itself deposits more if its residues can form Sc2C", "650 °C": "unlimited growth, with solid Sc4C3 favoured; the precursor by itself deposits more if its residues can form Sc2C"}, "°C": [100, 150, 200, 250, 300, 350, 400], "Sc in a cycle": [0, 0, 0, 0, 0, 0.026, 0.41], "Si in a cycle": [0, 0, 0, 0, 0, 0.026, 0.41], "Sc from the precursor alone, with no sink for its carbon": [0, 0, 0, 0, 0, 0.0083, 0.14], "Sc from the precursor alone, if its residues can form solids, and its carbon graphite, with no barrier": [0, 0, 0, 0, 0, 0.0083, 0.14], "C left in broken ligands by its first dose": [3.0, 3.0, 3.1, 3.4, 4.1, 4.1, 3.9], "at_375_°C_where_the_cycles_give_no_growth": {"left_on_each_nm2": {"Si*": 14, "Sc(CH3NCH2)(N(CH3)2)*": 1.9}, "most_limiting_step": "Sc(CH3NCH2)(N(CH3)2)* → Sc(N(CH3)2)* + CH3NCH2*, in the dose and purge of Si3H8. Its barrier on the bare face is 2.05 eV. Made ten times faster both ways, it raises the growth a few cycles later from 0.11 to 0.88, the most of 16 tried that pile up no residue. Over the last 20 of 200 more cycles the mean growth is 0.87 with that haste, and 0.11 without."}}, "rev-vdW-DF2, if every adsorbate crowds every other": {"50 to 275 °C": "no growth of ScSi", "300 to 350 °C": "no growth of ScSi, with solid SiC favoured", "375 to 400 °C": "no growth of ScSi", "425 to 475 °C": "no growth of ScSi; the precursor by itself deposits more if its residues can form Sc2C3", "500 °C": "no growth of ScSi; the precursor by itself deposits more if its residues can form ScN", "525 °C": "no growth of ScSi; the precursor by itself deposits more if its residues can form Sc4C3", "550 to 650 °C": "no growth of ScSi"}}, "one_simulated_cycle": {"about": "Cycle 100 of rev-vdW-DF2's simulation at 400 °C, on each nm². Only the largest amounts are given.", "doses": [{"dose": "Sc(N(CH3)2)3", "gases_given_off_less_taken_up": {"CH3NCH2(g)": 0.05, "H2(g)": 0.043, "HCN(g)": 0.026, "Sc(N(CH3)2)3(g)": -0.024, "C2H2(g)": 0.0069, "[Sc(N(CH3)2)3]2(g)": -0.0054}, "left_after_its_purge": {"Si*": 16, "C2*": 5.8, "N*": 2.3, "Sc(CH3NCH2)(N(CH3)2)*": 0.18, "C*": 0.1}, "change_in_solids": {}}, {"dose": "Si3H8", "gases_given_off_less_taken_up": {"H2(g)": 0.14, "HCN(g)": 0.019, "Si3H8(g)": -0.012, "CH3NCH2(g)": 0.01, "C2H2(g)": 0.0092}, "left_after_its_purge": {"Si*": 16, "C2*": 5.8, "N*": 2.3, "Sc(CH3NCH2)(N(CH3)2)*": 0.16, "C*": 0.11}, "change_in_solids": {"ScSi(s)": 0.024}}], "atoms_still_piling_up_in_each_cycle": {"C": 0.011}}, "simulated_window_up_to_400_°C": {"rev-vdW-DF2": "none", "r²SCAN+rVV10": "none", "optB88-vdW": "none", "RPBE": "none", "agreement": "No functional has one.", "rev-vdW-DF2, if every adsorbate crowds every other": "none"}}